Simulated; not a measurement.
{"formula": "N2TeSe2", "space_group": "C2/m", "property": "electronic permittivity and Born charges", "method": {"name": "HSE06 perturbation theory, with the ions held, on the structure from r²SCAN+rVV10", "program": "dft", "known_error": "In our tests of HSE06 on 19 crystals without moments, the electronic permittivity was typically 2% from the measured one, and at worst 35% too low."}, "notes": ["The indices and the reflectance, at normal incidence, hold well below the gap and above the vibrations, and the polarisability is by Clausius and Mossotti's relation. A single permittivity is a mean over directions, and the single index and the reflectance follow from the mean electronic permittivity. The principal indices are listed lowest first, and the birefringence is their spread.", "Tensors have x along a and y in the plane of a and b, and a Born tensor is that of the atom at its site's listed position, with a row for each direction of the field.", "The structure's stability wasn't tested in HSE06.", "The values leave out spin–orbit coupling.", "The remaining notes are on the crystal's structure and ground state.", "Without spin–orbit coupling, a narrow gap in r²SCAN+rVV10 of a compound of Sb, Te, Hg or Tl can be too wide as well as too narrow.", "With spin–orbit coupling a gap in r²SCAN+rVV10 is usually too narrow, so it needn't be nearer the real one than the gap without."], "caution": "Some of these results are doubtful; see the notes after them.", "values": {"electronic_permittivity": 10.9, "refractive_index": 3.31, "principal_refractive_indices": [1.77, 3.85, 3.855], "birefringence": 2.085, "reflectance_below_the_gap": 0.287, "electronic_polarisability_Å3_per_formula_unit": 23.7, "electronic_permittivity_tensor": [[14.9, 0, -0.14], [0, 14.8, 0], [-0.14, 0, 3.14]], "born_charges_e": [{"site": "N", "mean": -0.03, "tensor": [[0, 0, 0], [0, -0.06, 0], [-0.01, 0, -0.04]]}, {"site": "Te", "mean": 6.96, "tensor": [[10.14, 0, -0.01], [0, 10.13, 0], [-0.03, 0, 0.59]]}, {"site": "Se", "mean": -3.45, "tensor": [[-5.07, 0, 0], [0, -5.0, 0], [0.02, 0, -0.26]]}]}, "structure": {"cell": {"a": 6.804, "b": 3.933, "c": 10.705, "beta": 115.6}, "sites": [["N", "4i", 0.4481, 0.5, 0.5273], ["Te", "2a", 0, 0, 0], ["Se", "4i", 0.4502, 0, 0.1717]], "relaxed_in": "r²SCAN+rVV10", "starting_structure": "a calculated one from the Alexandria database"}, "ground_state": {"method": "r²SCAN+rVV10", "program": "dft", "energy_above_hull_meV_per_atom": 33, "magnetic_order": "none"}, "notes_on_the_results": {"notes": ["Those differ slightly, which adds to the error of any difference between the runs, and can by itself fail a check.", "The field's first k-mesh was too coarse, so HSE06's response is from a finer one.", "Light that passes straight through the layers has indices of 3.850 and 3.854, which differ by 0.004.", "Where the gap without exact exchange is narrow or closed, as it is here, HSE06's electronic permittivity can be far off.", "The remaining notes are on the crystal's structure and ground state.", "The crystal's relaxation moved far from the starting structure."]}, "run_times": {"this_property": ["HSE06 single point (5 atoms, 72 k-points): 16 s on 16 vCPUs (Intel Xeon).", "HSE06 DFPT permittivity and Born charges with their ground state (5 atoms, 72 k-points): 19 min on 16 vCPUs (Intel Xeon).", "r²SCAN DFPT permittivity and Born charges with their ground state (5 atoms, 72 k-points): 1.9 min on 4 vCPUs (Intel Xeon).", "r²SCAN DFPT permittivity and Born charges with their ground state (5 atoms, 192 k-points, 400-point k-mesh for the density and further k-points of its own for the field's response): 53 s on 16 vCPUs (AMD EPYC).", "HSE06 DFPT permittivity and Born charges with their ground state (5 atoms, 243 k-points, further k-points of its own for the field's response): 2.4 min on 32 vCPUs (Intel Xeon).", "Together these used 6.7 vCPU-hours."]}}